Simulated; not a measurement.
{"formula": "C6H8N10S2Zn", "space_group": "P-1", "property": "band gap under pressure", "method": {"name": "r²SCAN+rVV10, from cells of slightly less and more volume with the shape and atoms relaxed, at 0 K", "program": "dft", "known_error": "In our tests of r²SCAN on nine mostly stiff crystals without moments, the gap's dE/d ln V was on average 1.0 eV from the measured one and its dE/dP 7 meV per GPa, though a soft crystal's error per GPa can be many times that."}, "notes": ["Its molecules, chains or layers are only weakly bound to one another, so the modulus, and any slope per GPa, is rough.", "The remaining notes are on the crystal's structure and ground state.", "r²SCAN makes azides too stable beside N₂. So an azide can seem stable though the real one would release energy by giving off N₂.", "In a crystal of molecules, the gap in r²SCAN+rVV10 was typically 35 to 45% narrower than by G₀W₀ in our tests."], "structure": {"cell": {"a": 7.843, "b": 8.174, "c": 9.951, "alpha": 95.28, "beta": 99.31, "gamma": 98.97}, "sites": [["Zn", "2i", 0.2174, 0.2946, 0.2818], ["C", "2i", 0.0904, 0.6979, 0.9326], ["C", "2i", 0.1051, 0.9472, 0.8547], ["C", "2i", 0.1665, 0.6224, 0.4053], ["C", "2i", 0.1978, 0.7415, 0.5139], ["C", "2i", 0.2349, 0.7771, 0.0209], ["C", "2i", 0.2889, 0.4765, 0.5631], ["N", "2i", 0.0152, 0.7926, 0.8395], ["N", "2i", 0.0678, 0.0627, 0.7733], ["N", "2i", 0.2168, 0.4723, 0.4319], ["N", "2i", 0.2894, 0.1002, 0.3645], ["N", "2i", 0.3152, 0.3596, 0.9234], ["N", "2i", 0.3293, 0.3898, 0.0409], ["N", "2i", 0.346, 0.3485, 0.6186], ["N", "2i", 0.3468, 0.4264, 0.1615], ["N", "2i", 0.3989, 0.0234, 0.334], ["N", "2i", 0.4973, 0.0532, 0.6921], ["H", "2i", 0.0515, 0.9604, 0.2893], ["H", "2i", 0.0338, 0.5676, 0.9257], ["H", "2i", 0.1369, 0.1802, 0.7981], ["H", "2i", 0.1086, 0.6358, 0.3013], ["H", "2i", 0.175, 0.8685, 0.5186], ["H", "2i", 0.318, 0.7288, 0.0995], ["H", "2i", 0.3485, 0.2425, 0.5578], ["H", "2i", 0.4116, 0.3653, 0.7163], ["S", "2i", 0.2974, 0.6671, 0.6585], ["S", "2i", 0.2834, 0.9821, 0.9884]], "relaxed_in": "r²SCAN+rVV10", "starting_structure": "a measured one from the Crystallography Open Database"}, "values": {"gap_slope_with_pressure_meV_per_GPa": -118, "gap_slope_with_log_volume_eV": 1.63, "least_direct_gap_slope_with_log_volume_eV": 1.63, "hydrostatic_bulk_modulus_GPa": 13.9}, "ground_state": {"method": "r²SCAN+rVV10", "program": "dft", "energy_above_hull_meV_per_atom": 295, "band_gap_eV": 3.64, "magnetic_order": "none"}, "notes_on_the_results": {"notes": ["With 2% less and more volume (steps of 0.02 in ln V), and the shape and atoms relaxed, the pressure changes by +0.30 and −0.25 GPa, which is a bulk modulus of 13.9 GPa. Each 1% of volume changes a by 0.58%, b by 0.19% and c by 0.34%, and the angles too.", "The r²SCAN+rVV10 gap changes by −33 meV when squeezed and by +32 meV when stretched, so dE/d ln V is 1.63 eV and dE/dP is −117.7 meV per GPa.", "The gap stays direct, so the least direct gap has nearly the same slope.", "The remaining notes are on the crystal's structure and ground state.", "Its volume ends 7% smaller than in the measured structure from which it began. The calculation leaves out thermal and zero-point expansion."]}, "run_times": {"this_property": ["r²SCAN+rVV10 relaxation in a fixed cell, 11 runs (54 atoms, 72 k-points): from 35 s (1 step) to 5.3 min (11 steps) on 16 vCPUs (Intel Xeon), summing to 31 min.", "r²SCAN+rVV10 single point with band energies, 3 runs (54 atoms, 18 k-points, bands at 51 k-points): 24 s to 1.7 min each on 16 vCPUs (Intel Xeon), summing to 2.6 min.", "Together these used 9.0 vCPU-hours."]}}